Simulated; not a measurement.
{"material": "amorphous Si₀.₈Ta₀.₂O₂.₁ on GaSb", "family": "amorphous insulators on silicon, germanium and other cubic channels", "design": {"channel": "GaSb", "host": "Si", "guest": "Ta", "share": 0.2, "nitrogen": 0}, "what": "one periodic stack of amorphous Si₀.₈Ta₀.₂O₂.₁ and GaSb(001), with two interfaces", "formula": "Ga48Ta10O117Sb40Si40", "method": "A stack is periodic, with two abrupt interfaces on GaSb(001), and has no native oxide, interlayer, hydrogen or fixed charge. Both of the channel's faces end in Ga. The insulator has just enough extra anions to take the electrons of the faces' cut bonds. The insulator was melted and quenched between the faces by the learned potential PET-MAD, with every mass set to 25 u, under restraints that keep the channel whole, its back bonds free of anions, the anions apart and the film unpolarised. Then r²SCAN relaxed it for up to about eight steps at one k-point, with the channel's inner planes held, and lined up the two sides by the potentials at their atoms. The insulator's edges are medians over 6 cells of the glass alone, which PET-MAD quenched and r²SCAN relaxed. They are from PBE0 with 1/ε∞ of exact exchange, in one snapshot of PET-MAD's zero-point and 300 K vibrations. The channel's edges are HSE06's at r²SCAN's lattice, with the valence edge raised as spin–orbit coupling raises r²SCAN's. The code is our DFT code, but for the channel's lattice and spin–orbit shift and the glass's ε∞, which are VASP's.", "check_against_measurements": {"summary": "This method failed its check, against internal photoemission from one group on 12 channels and photoemission from seven groups on silicon. Between channels, a change in the insulator's conduction edge over the channel's valence edge was 0.68 eV off (root mean square), where 0.5 was allowed and predicting no change gives 0.70. A change of insulator was 0.69 eV off for electrons, against 0.64, and 0.87 for holes, against 0.92. Without silica, both were about twice as far off as predicting no change. Against internal photoemission, the conduction edges of insulators other than silica lay 0.5 eV too low on silicon, on average, and 0.5 eV too high on germanium. Barriers for holes were 0.7 eV too high on average, and Al₂O₃'s and HfO₂'s on silicon 0.9 to 2.3 eV too high. Nine of the alloy channels weren't compared, SiGe among them. The channel's gap, which the barrier for electrons subtracts, is unchecked, as are the density, the permittivity and the bonds.", "properties": {}}, "caveats": ["The potential feels no long-range field, and it sets where the ions near the interface end up, and so the interface's dipole. Melting eight pairs again in r²SCAN moved their mean barriers by up to 0.7 eV, and the standard errors leave that out.", "A stack has a gap if r²SCAN gives it over 0.3 eV at its one k-point. The others are averaged in, and the mean is unsound if they are the majority.", "By our own rule, a cell is partly crystallised if its cations' strongest Bragg peak is over half a perfect crystal's. Glassy ones have 0.15 to 0.4 of it, and some lie between.", "The hybrid's gaps of these glasses can miss those of real films by about 2 eV either way. Silica's is 9.9 eV against a measured 8.9 (Afanas'ev and Stesmans, 2000)."], "this_stack": {"electron_barrier_ev": 3.073, "hole_barrier_ev": 4.649, "r2scan_gap_at_one_k_point_ev": 1.061}, "mean_of_all_stacks": {"electron_barrier_ev": 2.719, "hole_barrier_ev": 5.01, "percent_with_a_gap": 90.0}, "partly_crystallised": false, "strongest_bragg_peak_of_the_cations": 0.131, "mean_atom_of_the_channel_faces": {"bonds_to_insulator_anions": 1.938, "bonds_to_insulator_cations": 0.062, "bonds_along_the_face": 0.0, "share_with_under_four_bonds": 0.062}, "largest_force_left_ev_angstrom": 0.033, "quench_ps": 13.8, "structure_from_learned_potential": {"lattice_angstrom": [[12.272, 0.0, 0.0], [0.0, 12.272, 0.0], [0.0, 0.0, 32.621]], "sites_fractional": [["Ga", 0.0334, 0.0072, 0.4492], ["Ga", 0.2123, 0.2142, 0.4719], ["Ga", 0.0128, 0.5021, 0.4816], ["Ga", 0.2636, 0.7362, 0.4673], ["Ga", 0.5443, 0.0313, 0.4754], ["Ga", 0.7593, 0.1955, 0.4714], ["Ga", 0.4963, 0.4395, 0.4733], ["Ga", 0.7617, 0.758, 0.4809], ["Sb", 0.1179, 0.3716, 0.4273], ["Sb", 0.3793, 0.1249, 0.428], ["Sb", 0.1457, 0.8576, 0.4155], ["Sb", 0.3736, 0.5891, 0.4257], ["Sb", 0.6468, 0.356, 0.426], ["Sb", 0.8744, 0.1093, 0.4126], ["Sb", 0.6192, 0.8645, 0.4285], ["Sb", 0.8832, 0.628, 0.4312], ["Ga", 0.9988, 0.2523, 0.3757], ["Ga", 0.2616, 0.0058, 0.3757], ["Ga", 0.9964, 0.7452, 0.3764], ["Ga", 0.2408, 0.4908, 0.3763], ["Ga", 0.5009, 0.2498, 0.3784], ["Ga", 0.7348, 0.983, 0.3752], ["Ga", 0.4927, 0.7396, 0.3801], ["Ga", 0.7537, 0.5041, 0.3799], ["Sb", 0.125, 0.125, 0.3292], ["Sb", 0.375, 0.375, 0.3292], ["Sb", 0.125, 0.625, 0.3292], ["Sb", 0.375, 0.875, 0.3292], ["Sb", 0.625, 0.125, 0.3292], ["Sb", 0.875, 0.375, 0.3292], ["Sb", 0.625, 0.625, 0.3292], ["Sb", 0.875, 0.875, 0.3292], ["Ga", 0.0, 0.0, 0.2822], ["Ga", 0.25, 0.25, 0.2822], ["Ga", 0.0, 0.5, 0.2822], ["Ga", 0.25, 0.75, 0.2822], ["Ga", 0.5, 0.0, 0.2822], ["Ga", 0.75, 0.25, 0.2822], ["Ga", 0.5, 0.5, 0.2822], ["Ga", 0.75, 0.75, 0.2822], ["Sb", 0.125, 0.375, 0.2351], ["Sb", 0.375, 0.125, 0.2351], ["Sb", 0.125, 0.875, 0.2351], ["Sb", 0.375, 0.625, 0.2351], ["Sb", 0.625, 0.375, 0.2351], ["Sb", 0.875, 0.125, 0.2351], ["Sb", 0.625, 0.875, 0.2351], ["Sb", 0.875, 0.625, 0.2351], ["Ga", 0.0, 0.25, 0.1881], ["Ga", 0.25, 0.0, 0.1881], ["Ga", 0.0, 0.75, 0.1881], ["Ga", 0.25, 0.5, 0.1881], ["Ga", 0.5, 0.25, 0.1881], ["Ga", 0.75, 0.0, 0.1881], ["Ga", 0.5, 0.75, 0.1881], ["Ga", 0.75, 0.5, 0.1881], ["Sb", 0.125, 0.125, 0.1411], ["Sb", 0.375, 0.375, 0.1411], ["Sb", 0.125, 0.625, 0.1411], ["Sb", 0.375, 0.875, 0.1411], ["Sb", 0.625, 0.125, 0.1411], ["Sb", 0.875, 0.375, 0.1411], ["Sb", 0.625, 0.625, 0.1411], ["Sb", 0.875, 0.875, 0.1411], ["Ga", 0.9961, 0.0092, 0.0943], ["Ga", 0.2459, 0.2521, 0.0942], ["Ga", 0.9997, 0.5001, 0.0923], ["Ga", 0.2492, 0.7507, 0.0949], ["Ga", 0.4983, 0.0027, 0.0934], ["Ga", 0.7487, 0.2523, 0.093], ["Ga", 0.4977, 0.5054, 0.0963], ["Ga", 0.7449, 0.7543, 0.0941], ["Sb", 0.124, 0.3746, 0.0443], ["Sb", 0.3734, 0.131, 0.0486], ["Sb", 0.1353, 0.8918, 0.0531], ["Sb", 0.376, 0.6267, 0.0488], ["Sb", 0.6305, 0.3963, 0.0495], ["Sb", 0.8781, 0.1376, 0.0434], ["Sb", 0.6107, 0.8685, 0.0439], ["Sb", 0.8741, 0.6363, 0.0474], ["Ga", 0.9811, 0.2858, 0.992], ["Ga", 0.2359, 0.0219, 0.9997], ["Ga", 0.0009, 0.7782, 0.01], ["Ga", 0.2819, 0.4757, 0.0032], ["Ga", 0.4844, 0.2836, 0.0109], ["Ga", 0.7782, 0.9663, 0.0097], ["Ga", 0.4887, 0.7352, 0.9923], ["Ga", 0.7123, 0.5603, 0.0029], ["Ta", 0.8635, 0.3397, 0.5589], ["O", 0.2074, 0.4045, 0.7247], ["Si", 0.0448, 0.9515, 0.6533], ["O", 0.6747, 0.9679, 0.5804], ["Ta", 0.2706, 0.2617, 0.7201], ["O", 0.0187, 0.8544, 0.6213], ["O", 0.9102, 0.2388, 0.6011], ["O", 0.7424, 0.6445, 0.5212], ["O", 0.6836, 0.1316, 0.9156], ["O", 0.0452, 0.7407, 0.7587], ["O", 0.4677, 0.3293, 0.6119], ["O", 0.553, 0.248, 0.9619], ["Si", 0.1321, 0.4468, 0.8169], ["Si", 0.7769, 0.0542, 0.8143], ["O", 0.2836, 0.6134, 0.7243], ["O", 0.4792, 0.6389, 0.9025], ["O", 0.383, 0.3408, 0.6893], ["Si", 0.525, 0.7532, 0.6886], ["Si", 0.6399, 0.5334, 0.6782], ["Ta", 0.5649, 0.3174, 0.5663], ["Si", 0.8485, 0.4982, 0.7186], ["O", 0.3576, 0.0649, 0.8749], ["O", 0.3768, 0.8354, 0.5809], ["Si", 0.0912, 0.8517, 0.7383], ["Si", 0.7093, 0.7038, 0.8333], ["Si", 0.6513, 0.0703, 0.6102], ["O", 0.974, 0.9605, 0.4987], ["O", 0.5976, 0.1713, 0.5845], ["Si", 0.6374, 0.2517, 0.9227], ["O", 0.718, 0.3254, 0.5454], ["O", 0.3342, 0.6333, 0.8506], ["Si", 0.6794, 0.252, 0.7872], ["Si", 0.0076, 0.5453, 0.8873], ["O", 0.8908, 0.3866, 0.7383], ["Si", 0.0574, 0.1037, 0.9392], ["O", 0.4106, 0.7854, 0.9489], ["O", 0.3731, 0.0569, 0.6677], ["O", 0.5599, 0.9813, 0.8816], ["Si", 0.1304, 0.6775, 0.544], ["Ta", 0.3621, 0.7387, 0.8954], ["O", 0.6196, 0.8242, 0.7088], ["Si", 0.9379, 0.7783, 0.8588], ["O", 0.6651, 0.3768, 0.8011], ["O", 0.4577, 0.0208, 0.8068], ["O", 0.8212, 0.8311, 0.75], ["O", 0.2141, 0.7241, 0.912], ["O", 0.4833, 0.4942, 0.8178], ["O", 0.6395, 0.4779, 0.8728], ["O", 0.0155, 0.7374, 0.555], ["O", 0.9005, 0.4687, 0.8962], ["Si", 0.2046, 0.5226, 0.7026], ["O", 0.919, 0.6561, 0.6208], ["Si", 0.8448, 0.5515, 0.6307], ["Si", 0.7827, 0.9185, 0.5591], ["O", 0.517, 0.0429, 0.7271], ["O", 0.0668, 0.1064, 0.821], ["Si", 0.4894, 0.3267, 0.6614], ["Si", 0.1591, 0.6448, 0.9469], ["O", 0.3675, 0.435, 0.8823], ["O", 0.907, 0.8104, 0.9062], ["Si", 0.8824, 0.1568, 0.6405], ["O", 0.6903, 0.0093, 0.7808], ["O", 0.3734, 0.8382, 0.4786], ["O", 0.8482, 0.4621, 0.5939], ["Ta", 0.3533, 0.9027, 0.5294], ["O", 0.241, 0.0053, 0.534], ["O", 0.0519, 0.579, 0.9319], ["Si", 0.028, 0.6124, 0.7513], ["O", 0.3315, 0.2275, 0.9235], ["O", 0.5292, 0.5663, 0.5027], ["O", 0.9666, 0.0561, 0.6456], ["Si", 0.2905, 0.1031, 0.9151], ["O", 0.0854, 0.1279, 0.4806], ["O", 0.2519, 0.557, 0.9586], ["O", 0.5505, 0.624, 0.6894], ["Si", 0.2589, 0.0887, 0.6463], ["O", 0.7177, 0.5128, 0.7175], ["O", 0.8745, 0.2053, 0.5151], ["O", 0.1588, 0.1009, 0.9072], ["O", 0.9617, 0.0155, 0.9254], ["O", 0.6465, 0.1253, 0.4933], ["O", 0.7629, 0.9957, 0.8587], ["O", 0.178, 0.6347, 0.588], ["O", 0.3724, 0.1786, 0.7522], ["Ta", 0.4309, 0.3493, 0.9224], ["Si", 0.2608, 0.627, 0.626], ["O", 0.0828, 0.3257, 0.8099], ["Ta", 0.6117, 0.5777, 0.9162], ["O", 0.9536, 0.2005, 0.7617], ["O", 0.9921, 0.6584, 0.8618], ["O", 0.8926, 0.0143, 0.7986], ["Si", 0.8821, 0.914, 0.9339], ["O", 0.0882, 0.9457, 0.7724], ["Si", 0.4763, 0.1074, 0.7686], ["O", 0.752, 0.5297, 0.9479], ["O", 0.253, 0.2223, 0.5262], ["O", 0.8915, 0.8773, 0.9831], ["O", 0.2351, 0.5196, 0.6537], ["Si", 0.83, 0.4245, 0.9351], ["O", 0.8987, 0.5942, 0.7461], ["O", 0.1635, 0.2013, 0.7554], ["Si", 0.6816, 0.012, 0.8967], ["O", 0.5441, 0.2849, 0.8891], ["O", 0.8913, 0.4956, 0.6716], ["O", 0.1007, 0.0738, 0.985], ["O", 0.745, 0.3266, 0.9251], ["O", 0.6372, 0.789, 0.8058], ["O", 0.7439, 0.2379, 0.744], ["O", 0.0779, 0.538, 0.7875], ["O", 0.6039, 0.4712, 0.5769], ["Si", 0.0161, 0.9852, 0.8105], ["O", 0.7161, 0.5794, 0.6402], ["O", 0.7601, 0.1139, 0.6332], ["O", 0.536, 0.2083, 0.675], ["O", 0.0292, 0.8982, 0.6982], ["O", 0.0837, 0.5735, 0.7084], ["Si", 0.8699, 0.2588, 0.7307], ["O", 0.2151, 0.192, 0.6734], ["O", 0.5528, 0.7203, 0.5701], ["O", 0.3963, 0.8599, 0.8618], ["O", 0.8303, 0.7569, 0.8319], ["O", 0.0987, 0.476, 0.8636], ["O", 0.581, 0.4194, 0.6687], ["Ta", 0.6158, 0.5982, 0.5458], ["Si", 0.4452, 0.9833, 0.855], ["Ta", 0.6876, 0.8651, 0.7586], ["O", 0.5602, 0.1992, 0.7842], ["O", 0.1111, 0.5829, 0.5107], ["O", 0.3858, 0.6312, 0.6083], ["O", 0.8728, 0.0174, 0.5638], ["Si", 0.0659, 0.2085, 0.7882], ["Si", 0.4532, 0.7442, 0.6016], ["O", 0.2202, 0.7601, 0.5229], ["O", 0.0025, 0.2225, 0.9425], ["O", 0.8866, 0.2251, 0.6832], ["O", 0.6865, 0.5883, 0.8099], ["Si", 0.6156, 0.4824, 0.824], ["O", 0.2556, 0.7305, 0.6577], ["O", 0.9467, 0.413, 0.5206], ["O", 0.5313, 0.4601, 0.9416], ["O", 0.4146, 0.7767, 0.7135], ["O", 0.2811, 0.1267, 0.5995], ["O", 0.7524, 0.1832, 0.8205], ["Si", 0.2187, 0.1246, 0.5558], ["O", 0.6103, 0.6529, 0.9753], ["O", 0.0873, 0.1214, 0.5653], ["O", 0.8286, 0.8175, 0.586], ["O", 0.2176, 0.8277, 0.7278], ["O", 0.117, 0.7198, 0.984], ["O", 0.1706, 0.9916, 0.6479], ["O", 0.5073, 0.7916, 0.6421], ["O", 0.4866, 0.3394, 0.5191], ["O", 0.762, 0.8789, 0.5131], ["O", 0.4714, 0.9914, 0.5239], ["Ta", 0.9728, 0.0878, 0.5288], ["Si", 0.2915, 0.7373, 0.7061], ["Si", 0.4994, 0.0816, 0.6794], ["O", 0.2649, 0.4527, 0.8132], ["O", 0.3162, 0.0219, 0.9531], ["Si", 0.9467, 0.767, 0.596], ["O", 0.8939, 0.3997, 0.9772], ["O", 0.7492, 0.9449, 0.9339], ["O", 0.3769, 0.3683, 0.9835], ["Si", 0.3634, 0.5082, 0.8396], ["O", 0.574, 0.0202, 0.6461], ["O", 0.0104, 0.8819, 0.8427], ["O", 0.6789, 0.6913, 0.8815]]}, "structure_after_r2scan": {"lattice_angstrom": [[12.272, 0.0, 0.0], [0.0, 12.272, 0.0], [0.0, 0.0, 32.621]], "sites_fractional": [["Ga", 0.0336, 0.0044, 0.4474], ["Ga", 0.2118, 0.2125, 0.4708], ["Ga", 0.0114, 0.4999, 0.4797], ["Ga", 0.2624, 0.7345, 0.4659], ["Ga", 0.5442, 0.03, 0.4733], ["Ga", 0.7595, 0.1948, 0.4699], ["Ga", 0.4961, 0.4414, 0.4714], ["Ga", 0.7602, 0.7563, 0.4787], ["Sb", 0.1179, 0.3697, 0.4271], ["Sb", 0.3799, 0.1251, 0.4279], ["Sb", 0.1481, 0.857, 0.4144], ["Sb", 0.3719, 0.5864, 0.4252], ["Sb", 0.65, 0.3577, 0.4259], ["Sb", 0.8747, 0.1065, 0.4117], ["Sb", 0.6176, 0.8621, 0.428], ["Sb", 0.8851, 0.6287, 0.4307], ["Ga", 0.9983, 0.2517, 0.3754], ["Ga", 0.2634, 0.0071, 0.3752], ["Ga", 0.9972, 0.7455, 0.3758], ["Ga", 0.2387, 0.4885, 0.3756], ["Ga", 0.502, 0.2511, 0.3784], ["Ga", 0.7333, 0.9811, 0.3746], ["Ga", 0.4916, 0.739, 0.3795], ["Ga", 0.7554, 0.5052, 0.3794], ["Sb", 0.125, 0.125, 0.3292], ["Sb", 0.375, 0.375, 0.3292], ["Sb", 0.125, 0.625, 0.3292], ["Sb", 0.375, 0.875, 0.3292], ["Sb", 0.625, 0.125, 0.3292], ["Sb", 0.875, 0.375, 0.3292], ["Sb", 0.625, 0.625, 0.3292], ["Sb", 0.875, 0.875, 0.3292], ["Ga", 0.0, 0.0, 0.2822], ["Ga", 0.25, 0.25, 0.2822], ["Ga", 0.0, 0.5, 0.2822], ["Ga", 0.25, 0.75, 0.2822], ["Ga", 0.5, 0.0, 0.2822], ["Ga", 0.75, 0.25, 0.2822], ["Ga", 0.5, 0.5, 0.2822], ["Ga", 0.75, 0.75, 0.2822], ["Sb", 0.125, 0.375, 0.2351], ["Sb", 0.375, 0.125, 0.2351], ["Sb", 0.125, 0.875, 0.2351], ["Sb", 0.375, 0.625, 0.2351], ["Sb", 0.625, 0.375, 0.2351], ["Sb", 0.875, 0.125, 0.2351], ["Sb", 0.625, 0.875, 0.2351], ["Sb", 0.875, 0.625, 0.2351], ["Ga", 0.0, 0.25, 0.1881], ["Ga", 0.25, 0.0, 0.1881], ["Ga", 0.0, 0.75, 0.1881], ["Ga", 0.25, 0.5, 0.1881], ["Ga", 0.5, 0.25, 0.1881], ["Ga", 0.75, 0.0, 0.1881], ["Ga", 0.5, 0.75, 0.1881], ["Ga", 0.75, 0.5, 0.1881], ["Sb", 0.125, 0.125, 0.1411], ["Sb", 0.375, 0.375, 0.1411], ["Sb", 0.125, 0.625, 0.1411], ["Sb", 0.375, 0.875, 0.1411], ["Sb", 0.625, 0.125, 0.1411], ["Sb", 0.875, 0.375, 0.1411], ["Sb", 0.625, 0.625, 0.1411], ["Sb", 0.875, 0.875, 0.1411], ["Ga", 0.9973, 0.0086, 0.0944], ["Ga", 0.2444, 0.253, 0.0935], ["Ga", 0.999, 0.5003, 0.0917], ["Ga", 0.2494, 0.7503, 0.0947], ["Ga", 0.4975, 0.0034, 0.093], ["Ga", 0.7487, 0.2525, 0.0926], ["Ga", 0.4988, 0.5054, 0.0957], ["Ga", 0.7441, 0.7541, 0.0936], ["Sb", 0.1219, 0.3747, 0.0425], ["Sb", 0.371, 0.1308, 0.0471], ["Sb", 0.1348, 0.8903, 0.052], ["Sb", 0.3765, 0.6267, 0.0476], ["Sb", 0.6296, 0.3958, 0.0476], ["Sb", 0.879, 0.1372, 0.0429], ["Sb", 0.6079, 0.8675, 0.0425], ["Sb", 0.8714, 0.6358, 0.0457], ["Ga", 0.9791, 0.2823, 0.9906], ["Ga", 0.2347, 0.0201, 0.998], ["Ga", 0.9979, 0.7789, 0.009], ["Ga", 0.2798, 0.4779, 0.0019], ["Ga", 0.4807, 0.2851, 0.0097], ["Ga", 0.7794, 0.9649, 0.0122], ["Ga", 0.4874, 0.7341, 0.9897], ["Ga", 0.7102, 0.5587, 0.0008], ["Ta", 0.8629, 0.3354, 0.5568], ["O", 0.202, 0.3996, 0.7212], ["Si", 0.0439, 0.9462, 0.6509], ["O", 0.6741, 0.9663, 0.5778], ["Ta", 0.2684, 0.2577, 0.7174], ["O", 0.0155, 0.8507, 0.6185], ["O", 0.9113, 0.2345, 0.5992], ["O", 0.7399, 0.6423, 0.5183], ["O", 0.6757, 0.1288, 0.9146], ["O", 0.0408, 0.7372, 0.7569], ["O", 0.4652, 0.3257, 0.6092], ["O", 0.5484, 0.2509, 0.96], ["Si", 0.1303, 0.4438, 0.8151], ["Si", 0.7727, 0.0549, 0.8127], ["O", 0.2795, 0.608, 0.7224], ["O", 0.4794, 0.6398, 0.8981], ["O", 0.3794, 0.339, 0.6863], ["Si", 0.5217, 0.7481, 0.687], ["Si", 0.6369, 0.5286, 0.6757], ["Ta", 0.5627, 0.3138, 0.5634], ["Si", 0.8455, 0.4954, 0.7169], ["O", 0.3508, 0.0612, 0.8719], ["O", 0.3753, 0.8328, 0.5786], ["Si", 0.0878, 0.8476, 0.7367], ["Si", 0.7077, 0.7029, 0.8312], ["Si", 0.6517, 0.0675, 0.6083], ["O", 0.9759, 0.957, 0.4969], ["O", 0.5974, 0.1685, 0.583], ["Si", 0.6327, 0.2505, 0.9209], ["O", 0.7175, 0.321, 0.5434], ["O", 0.3303, 0.6301, 0.8477], ["Si", 0.6768, 0.2522, 0.7847], ["Si", 0.0058, 0.5423, 0.8861], ["O", 0.8891, 0.3837, 0.7359], ["Si", 0.0533, 0.0992, 0.9377], ["O", 0.4078, 0.781, 0.9457], ["O", 0.3733, 0.0469, 0.6653], ["O", 0.554, 0.9797, 0.8794], ["Si", 0.1275, 0.6754, 0.5419], ["Ta", 0.3588, 0.7366, 0.8921], ["O", 0.6174, 0.8172, 0.7071], ["Si", 0.9349, 0.776, 0.8578], ["O", 0.6622, 0.3775, 0.7979], ["O", 0.4556, 0.02, 0.8045], ["O", 0.8167, 0.8339, 0.7483], ["O", 0.2103, 0.7222, 0.9082], ["O", 0.481, 0.4912, 0.8161], ["O", 0.641, 0.4766, 0.8707], ["O", 0.0114, 0.734, 0.5521], ["O", 0.8989, 0.4654, 0.8947], ["Si", 0.1996, 0.5188, 0.7003], ["O", 0.9153, 0.6522, 0.618], ["Si", 0.8425, 0.5474, 0.6288], ["Si", 0.7818, 0.9164, 0.5566], ["O", 0.5177, 0.0384, 0.725], ["O", 0.0655, 0.1035, 0.8187], ["Si", 0.4861, 0.3229, 0.6587], ["Si", 0.1564, 0.647, 0.9446], ["O", 0.3621, 0.4332, 0.8805], ["O", 0.9023, 0.81, 0.9046], ["Si", 0.8832, 0.1531, 0.6385], ["O", 0.6874, 0.0113, 0.7785], ["O", 0.3758, 0.8325, 0.4773], ["O", 0.8469, 0.4571, 0.5925], ["Ta", 0.3552, 0.9008, 0.5271], ["O", 0.2432, 0.0046, 0.5298], ["O", 0.0528, 0.574, 0.9304], ["Si", 0.0243, 0.6088, 0.7498], ["O", 0.3265, 0.225, 0.9202], ["O", 0.5256, 0.5672, 0.5018], ["O", 0.9674, 0.0525, 0.644], ["Si", 0.2857, 0.1001, 0.9128], ["O", 0.0846, 0.1264, 0.4786], ["O", 0.2516, 0.564, 0.9581], ["O", 0.5461, 0.6185, 0.6861], ["Si", 0.2594, 0.0807, 0.644], ["O", 0.7147, 0.5094, 0.715], ["O", 0.8757, 0.2017, 0.5135], ["O", 0.1539, 0.0954, 0.9051], ["O", 0.9544, 0.0144, 0.924], ["O", 0.644, 0.1267, 0.4908], ["O", 0.756, 0.9971, 0.8567], ["O", 0.1741, 0.6356, 0.5864], ["O", 0.3718, 0.1738, 0.7481], ["Ta", 0.426, 0.3473, 0.921], ["Si", 0.2565, 0.6257, 0.6244], ["O", 0.081, 0.3229, 0.8075], ["Ta", 0.6096, 0.5774, 0.9141], ["O", 0.9526, 0.1974, 0.7593], ["O", 0.9894, 0.6562, 0.8612], ["O", 0.889, 0.0142, 0.7979], ["Si", 0.8748, 0.9127, 0.9329], ["O", 0.0813, 0.9432, 0.7699], ["Si", 0.4755, 0.1051, 0.7662], ["O", 0.75, 0.5269, 0.9459], ["O", 0.2519, 0.2211, 0.5252], ["O", 0.8855, 0.8772, 0.982], ["O", 0.2291, 0.5175, 0.6513], ["Si", 0.8272, 0.4212, 0.9334], ["O", 0.8948, 0.5909, 0.7448], ["O", 0.1621, 0.1978, 0.7531], ["Si", 0.6754, 0.0099, 0.8951], ["O", 0.54, 0.2847, 0.8871], ["O", 0.8893, 0.4946, 0.67], ["O", 0.0978, 0.0662, 0.9829], ["O", 0.7418, 0.3237, 0.9227], ["O", 0.6362, 0.79, 0.804], ["O", 0.742, 0.2359, 0.7416], ["O", 0.0756, 0.5345, 0.7855], ["O", 0.6023, 0.4662, 0.5738], ["Si", 0.0124, 0.9828, 0.809], ["O", 0.7132, 0.5745, 0.6377], ["O", 0.7613, 0.1093, 0.6311], ["O", 0.5309, 0.204, 0.6725], ["O", 0.0288, 0.8918, 0.6956], ["O", 0.0793, 0.5707, 0.7066], ["Si", 0.8683, 0.2558, 0.7286], ["O", 0.216, 0.1845, 0.671], ["O", 0.5507, 0.7164, 0.569], ["O", 0.3925, 0.8571, 0.8578], ["O", 0.8298, 0.7538, 0.8293], ["O", 0.0961, 0.4737, 0.8615], ["O", 0.5797, 0.4137, 0.6661], ["Ta", 0.6154, 0.5959, 0.5443], ["Si", 0.4402, 0.9809, 0.8526], ["Ta", 0.6828, 0.8665, 0.7567], ["O", 0.5576, 0.1993, 0.7809], ["O", 0.1106, 0.5788, 0.5092], ["O", 0.3814, 0.6292, 0.6066], ["O", 0.8732, 0.0132, 0.5617], ["Si", 0.0645, 0.2054, 0.786], ["Si", 0.4502, 0.7415, 0.6], ["O", 0.2163, 0.7582, 0.5206], ["O", 0.0025, 0.2198, 0.9412], ["O", 0.8855, 0.2217, 0.6811], ["O", 0.6821, 0.5886, 0.8072], ["Si", 0.6137, 0.4816, 0.8223], ["O", 0.2522, 0.728, 0.6567], ["O", 0.9421, 0.4111, 0.5181], ["O", 0.5259, 0.4619, 0.9383], ["O", 0.4119, 0.7705, 0.7125], ["O", 0.2829, 0.119, 0.5974], ["O", 0.7494, 0.1844, 0.8183], ["Si", 0.2194, 0.1205, 0.5538], ["O", 0.6086, 0.6516, 0.9725], ["O", 0.0888, 0.1155, 0.5637], ["O", 0.8255, 0.8137, 0.5832], ["O", 0.2148, 0.823, 0.7272], ["O", 0.1096, 0.7286, 0.9786], ["O", 0.1703, 0.9845, 0.645], ["O", 0.5021, 0.7892, 0.6409], ["O", 0.486, 0.3386, 0.516], ["O", 0.7604, 0.8787, 0.5104], ["O", 0.4739, 0.988, 0.522], ["Ta", 0.9741, 0.0837, 0.527], ["Si", 0.2882, 0.7327, 0.7052], ["Si", 0.4986, 0.0765, 0.6772], ["O", 0.263, 0.449, 0.8106], ["O", 0.3143, 0.0209, 0.9509], ["Si", 0.9433, 0.7632, 0.5933], ["O", 0.8907, 0.3951, 0.9752], ["O", 0.7423, 0.9404, 0.9309], ["O", 0.3727, 0.3679, 0.9811], ["Si", 0.3608, 0.5048, 0.8378], ["O", 0.5756, 0.0166, 0.6444], ["O", 0.0077, 0.879, 0.8408], ["O", 0.6787, 0.6905, 0.8792]]}, "definitions": "The barrier for holes is the channel's valence edge less the insulator's, and that for electrons is the insulator's conduction edge less the channel's. By our own rule, the glass's valence edge passes over one filled level for every 20 anions, which in oxides usually puts it 0.2 to 0.7 eV under the highest, and with nitrogen can put it further. Its conduction edge passes over up to as many empty levels that are spread over fewer than ten atoms.", "run_times": ["r²SCAN and HSE06 on the channel's crystal in our DFT code (8 atoms): 64 s on 16 vCPUs (AMD EPYC).", "melt, quench and vibrations of the glass with PET-MAD, 6 runs (124 atoms): 1,035 to 2,204 s each on 4 vCPUs (AMD EPYC, Intel Xeon).", "r²SCAN relaxation of the glass in our DFT code, 6 runs (124 atoms): 179 to 843 s each on 16 vCPUs (AMD EPYC).", "levels of the glass in our DFT code, once with HSE06 and twice with dielectric-dependent PBE0, 6 runs (124 atoms): 319 to 1,192 s each on 16 vCPUs (AMD EPYC, Intel Xeon).", "melt and quench of the insulator on the channel with PET-MAD, 10 runs (255 atoms): 961 to 4,937 s each on 16 vCPUs (AMD EPYC, Intel Xeon).", "r²SCAN relaxation of the stack in our DFT code, 10 runs (255 atoms): 377 to 817 s each on 16 vCPUs (AMD EPYC, Intel Xeon)."]}